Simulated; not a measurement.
{"formula": "BaSrZrSnO6", "space_group": "F-43m", "property": "lattice thermal conductivity", "of": {"temperature_K": 300}, "method": {"name": "harmonic phonons by finite displacements in r²SCAN", "program": "Our DFT code for the forces and phonopy 4.13 for the interpolation, with our own scripts for the force constants and sums", "known_error": "In our tests of r²SCAN, 11 of 136 crystals with a measured structure had an imaginary mode, and in 7 crystals whose lowest mode was at 20i to 73i cm⁻¹, VASP's lay within 9 cm⁻¹ of it."}, "notes": ["The values leave out spin–orbit coupling.", "The remaining notes are on the crystal's structure and ground state.", "The gap in r²SCAN is typically 20 to 30% too narrow, by our tests."], "caution": "Some of these results are doubtful; see the notes after them.", "structure": {"cell": {"a": 8.27}, "sites": [["Ba", "4a", 0, 0, 0], ["Sr", "4b", 0.5, 0.5, 0.5], ["Zr", "4c", 0.25, 0.25, 0.25], ["Sn", "4d", 0.75, 0.75, 0.75], ["O", "24g", 0.5016, 0.25, 0.25]], "relaxed_in": "r²SCAN", "starting_structure": "a calculated one from the Materials Project"}, "values": {"conductivity_W_per_m_K": null}, "ground_state": {"method": "r²SCAN", "program": "our DFT code", "energy_above_hull_meV_per_atom": 20, "magnetic_order": "none"}, "notes_on_the_results": {"notes": ["No conductivity was calculated, since the Boltzmann equation needs every phonon to be real.", "There are imaginary modes at 5 of the 8 wavevectors that were calculated. The lowest calculated mode is 112i cm⁻¹ at Γ. It has 100% of its kinetic energy on O. O moves furthest. So the crystal would distort at 0 K, unless zero-point motion prevents it. Heat can make such a structure stable, which harmonic phonons can't show."]}, "run_times": {"this_property": ["Our DFT code, r²SCAN single point, 20 runs: from 7 s (10 atoms, 4×4×4 k-mesh) to 22 s (20 atoms, 32 k-points) on 4 vCPUs (AMD EPYC), summing to 5.7 min.", "Our DFT code, r²SCAN single point, 44 runs (40 atoms, 16 k-points): 11 to 25 s each on 16 vCPUs, summing to 12 min.", "Our DFT code, r²SCAN DFPT permittivity and Born charges with their ground state (10 atoms, 4×4×4 k-mesh, further k-points of its own for the field's response): 15 s on 4 vCPUs (AMD EPYC).", "phonopy, phonon spectrum and thermal properties from given force constants (10 atoms): 5 s on 4 vCPUs (AMD EPYC).", "phonopy, phonon density of states from given force constants (10 atoms): 5 s on 4 vCPUs (AMD EPYC).", "Together these used 3.6 vCPU-hours."]}}